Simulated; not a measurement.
{"material": "amorphous SiO₂/largely crystalline HfO₂ with an oxide layer of 75% B and 25% La", "family": "dipole layers between amorphous silica and largely crystalline hafnia", "design": {"dopant": "B", "codopant": "La", "share": 25}, "added_cations_1e14_per_cm2": {"B": 5.44, "La": 1.81}, "method": "Learned potentials made this structure. NEP89 quenched the two films, and PET-MAD relaxed them, and then, with every mass set to 25 u, melted the middle of the stack at 5000 K, held it at 3200 K for 4.5 ps, cooled it to 1400 K in 9 ps and then to 100 K, and relaxed it. r²SCAN at 500 eV (PAW, Γ point, dipole correction) then relaxed it for up to 12 steps, towards 0.12 eV/Å. Atoms tagged 0 stayed where the potentials put them, and those tagged 2 moved as one body. The undoped stacks' and crystalline oxides' values were calculated beforehand in the DFT code, with the same PAW files. A threshold shift is the vacuum step of a blank, which is the same stack with a layer of HfO₂, less this stack's.", "check_against_measurements": "This method missed its check: for six elements, differences between mean shifts were 0.32 V off, where 0.25 was allowed and predicting no change gives 0.44. That supports a large change's direction, and not its size. The other quantities are unchecked.", "limits": "There is no silicon channel, gate metal or fixed charge, and the layer was put at the interface by hand. The potentials have no explicit long-range electrostatics. PET-MAD's energies favour large dipoles more than r²SCAN's do, so it probably exaggerates differences between layers. The slab's free faces can set its gap. The melt's height is fixed by an assumed volume for each oxide, which the added thickness mostly repeats.", "note": "This is one small glass. Its step scatters from glass to glass by 0.6 to 1.2 V, depending on the layer, so only the mean of many is a prediction. A state's shares are as the DFT code divides it among the atoms, and another division would give other shares.", "zero_of_the_shifts": "The blank only adds HfO₂ to HfO₂, which should shift nothing, yet its vacuum step lies 0.26 ± 0.05 V from that of the stack with no layer, for an unknown cause. So the zero of these shifts is unsure by about that much, and those from the blank were mostly more negative than the measured ones.", "threshold_shift_of_all_cells_V": {"mean": -0.348, "standard_error": 0.078, "cells": 126, "mean_from_the_stack_with_no_layer": -0.085}, "r2SCAN": {"vacuum_step_hafnia_less_silica_eV": -0.573, "slab_gap_eV": 4.195, "highest_filled_state_shares": {"O": 0.94, "Si": 0.02, "Hf": 0.0, "La": 0.02, "B": 0.03}, "lowest_empty_state_shares": {"O": 0.4, "Si": 0.0, "Hf": 0.59, "La": 0.01, "B": 0.0}, "threshold_shift_V": -0.201, "largest_force_left_eV_per_angstrom": 0.098, "dopants": {"B": {"effective_coordination_number": 2.62, "oxygen_bond_angstrom": 1.331, "share_of_its_oxygens_on_Si": 0.2, "share_of_its_oxygens_on_Hf": 0.47}, "La": {"effective_coordination_number": 5.2, "oxygen_bond_angstrom": 2.371, "share_of_its_oxygens_on_Si": 0.55, "share_of_its_oxygens_on_Hf": 0.18}}, "Si_O_Si_bridges": 44, "oxygens_on_one_Si": 8, "O_O_bonds": 0}, "structure_from_the_learned_potentials": {"cell_angstrom": [10.5, 10.5, 29.0], "elements": "O O O O O O Si O O O O Si O Si O O O O O O Si Si O O O Si O O Si Si O O Si O O O Si Si O O O Si O Si O Si O O O O O Si Si Si O O Si Si O Si O Si O Si O O O Si O O O Si O O O Hf O O O Hf Hf Hf O O O Hf Hf O O O O O O O O O O O Hf O O Hf O Hf O Hf O O Hf Hf O O Hf O O Hf Hf Hf O O O O O Hf Hf Hf O O O O O O Hf O O O Hf Hf O O Hf Hf O O O O La La B O O B O B O O O B O B O O B O", "tags": "10001101011011010100010001101011110100110100101110011000110110110010001012112222121121221212222111111221211221212112211222212111121221121112221211111111111111111111", "positions_angstrom": [[1.335, 3.427, 12.31], [0.661, 9.747, 8.234], [6.392, 0.08, 5.969], [7.056, 6.276, 7.859], [9.247, 1.566, 11.991], [6.698, 4.619, 9.959], [3.548, 4.322, 8.481], [3.161, 6.212, 16.097], [1.014, 5.761, 5.611], [1.91, 8.889, 10.399], [1.851, 7.99, 12.779], [2.032, 4.522, 5.91], [3.992, 7.516, 11.212], [7.194, 9.622, 9.94], [0.21, 8.219, 6.116], [8.878, 2.252, 9.559], [8.786, 9.761, 6.959], [3.792, 5.366, 9.685], [6.623, 9.384, 8.384], [3.448, 2.837, 9.128], [7.683, 5.137, 8.79], [2.887, 8.622, 11.702], [4.848, 4.446, 7.512], [6.923, 8.059, 6.034], [3.56, 4.6, 5.258], [10.307, 6.292, 9.615], [5.423, 5.382, 11.958], [0.083, 6.417, 8.023], [1.569, 10.128, 9.47], [8.781, 2.547, 7.984], [7.508, 8.365, 10.964], [2.91, 5.37, 12.147], [2.231, 7.555, 16.27], [3.548, 9.934, 12.234], [0.452, 0.403, 5.856], [3.999, 0.826, 16.006], [10.4, 6.648, 6.412], [6.131, 1.59, 6.537], [0.915, 5.403, 10.409], [9.604, 7.928, 13.038], [1.228, 3.154, 5.461], [1.31, 4.95, 11.921], [7.602, 1.926, 7.096], [0.953, 1.858, 6.422], [9.978, 7.574, 10.561], [5.069, 4.354, 5.905], [8.892, 5.587, 9.734], [6.01, 0.04, 10.483], [7.491, 3.606, 12.312], [2.431, 1.623, 7.032], [10.278, 2.245, 7.476], [7.906, 2.1, 12.794], [9.51, 1.077, 10.483], [3.51, 1.493, 8.224], [5.62, 2.829, 5.585], [5.017, 1.381, 7.69], [8.735, 7.518, 11.659], [6.952, 4.924, 11.571], [8.871, 6.285, 5.926], [4.1, 5.918, 11.174], [8.211, 2.006, 14.368], [7.275, 6.494, 6.267], [7.967, 6.124, 12.033], [0.584, 7.38, 13.544], [2.263, 4.556, 7.522], [8.531, 4.134, 7.852], [8.692, 10.292, 9.954], [10.399, 9.663, 6.789], [6.222, 5.468, 5.512], [3.064, 0.186, 9.033], [0.999, 7.507, 15.142], [7.186, 9.444, 6.848], [1.613, 7.214, 17.802], [3.939, 10.244, 23.729], [5.913, 9.096, 17.748], [9.144, 8.169, 19.597], [9.175, 2.597, 21.728], [7.435, 7.804, 23.684], [7.441, 10.246, 23.732], [5.686, 3.845, 23.312], [5.672, 2.581, 19.585], [7.438, 1.186, 22.207], [9.178, 1.498, 18.178], [7.437, 1.416, 20.013], [3.936, 2.551, 23.679], [0.31, 0.228, 18.298], [3.941, 6.431, 22.206], [9.188, 0.067, 21.918], [6.71, 1.084, 12.463], [3.936, 4.994, 23.737], [0.366, 9.258, 19.848], [2.181, 2.591, 21.727], [0.441, 4.991, 23.742], [9.183, 7.845, 21.726], [5.69, 0.068, 21.915], [6.409, 3.644, 17.769], [1.964, 4.404, 17.813], [7.428, 6.666, 20.088], [2.238, 2.85, 19.675], [9.122, 6.693, 18.174], [0.504, 4.036, 19.916], [5.691, 9.096, 23.304], [5.684, 2.594, 21.724], [3.931, 5.496, 18.009], [7.436, 4.996, 23.741], [9.224, 2.823, 19.64], [3.907, 2.315, 13.994], [0.431, 2.549, 23.682], [9.185, 3.846, 23.316], [5.778, 7.986, 19.478], [5.69, 5.315, 21.922], [3.84, 1.598, 20.138], [7.438, 6.434, 22.212], [3.672, 6.635, 19.73], [7.385, 9.199, 19.8], [2.192, 9.093, 23.305], [0.442, 6.428, 22.209], [7.471, 0.18, 18.197], [7.452, 3.956, 19.982], [2.197, 7.84, 21.72], [7.431, 2.552, 23.685], [3.945, 7.802, 23.677], [9.189, 5.318, 21.93], [2.176, 8.307, 19.625], [3.938, 1.182, 22.204], [0.302, 5.526, 18.535], [0.473, 6.742, 20.095], [0.518, 0.148, 16.205], [0.508, 1.474, 20.052], [0.446, 7.799, 23.676], [5.526, 1.099, 18.252], [2.19, 5.313, 21.919], [9.189, 9.097, 23.31], [4.052, 3.933, 19.27], [3.248, 8.767, 16.372], [0.439, 10.24, 23.735], [7.545, 5.304, 18.55], [4.155, 10.105, 17.696], [9.268, 4.237, 18.085], [2.186, 0.065, 21.916], [0.437, 1.181, 22.209], [2.187, 3.844, 23.312], [2.224, 10.0, 18.405], [5.691, 7.843, 21.72], [0.588, 5.776, 13.149], [9.178, 9.481, 18.017], [3.031, 4.486, 14.528], [2.676, 1.509, 11.979], [3.985, 1.545, 14.996], [4.107, 9.121, 19.609], [7.428, 0.781, 16.262], [5.762, 3.462, 16.562], [0.654, 0.777, 10.287], [7.349, 1.814, 15.439], [1.405, 0.655, 13.913], [6.328, 2.787, 15.533], [1.58, 3.289, 15.72], [1.72, 3.201, 17.025], [4.78, 1.885, 11.308], [5.781, 1.031, 11.428], [1.699, 2.088, 17.825], [5.771, 6.327, 18.089], [0.95, 0.44, 15.057], [4.554, 4.093, 16.417]]}, "structure_after_r2SCAN": {"cell_angstrom": [10.5, 10.5, 29.0], "elements": "O O O O O O Si O O O O Si O Si O O O O O O Si Si O O O Si O O Si Si O O Si O O O Si Si O O O Si O Si O Si O O O O O Si Si Si O O Si Si O Si O Si O Si O O O Si O O O Si O O O Hf O O O Hf Hf Hf O O O Hf Hf O O O O O O O O O O O Hf O O Hf O Hf O Hf O O Hf Hf O O Hf O O Hf Hf Hf O O O O O Hf Hf Hf O O O O O O Hf O O O Hf Hf O O Hf Hf O O O O La La B O O B O B O O O B O B O O B O", "tags": "10001101011011010100010001101011110100110100101110011000110110110010001012112222121121221212222111111221211221212112211222212111121221121112221211111111111111111111", "positions_angstrom": [[0.914, 3.405, 11.924], [0.661, 9.747, 8.234], [6.392, 0.08, 5.969], [7.056, 6.276, 7.859], [9.133, 1.519, 12.041], [6.644, 4.616, 9.906], [3.548, 4.322, 8.481], [2.818, 6.507, 16.158], [1.014, 5.761, 5.611], [1.862, 8.736, 10.257], [1.636, 8.018, 12.732], [2.032, 4.522, 5.91], [3.833, 7.419, 11.38], [7.1, 9.708, 9.939], [0.21, 8.219, 6.116], [8.908, 2.241, 9.56], [8.786, 9.761, 6.959], [3.732, 5.381, 9.68], [6.623, 9.384, 8.384], [3.448, 2.837, 9.128], [7.683, 5.137, 8.79], [2.717, 8.581, 11.655], [4.848, 4.446, 7.512], [6.923, 8.059, 6.034], [3.56, 4.6, 5.258], [10.225, 6.391, 9.593], [5.31, 5.292, 11.94], [0.083, 6.417, 8.023], [1.571, 10.096, 9.476], [8.781, 2.547, 7.984], [7.282, 8.458, 10.99], [2.778, 5.152, 12.127], [1.793, 7.783, 16.262], [3.285, 9.976, 12.078], [0.452, 0.403, 5.856], [3.297, 1.221, 16.173], [10.4, 6.648, 6.412], [6.131, 1.59, 6.537], [0.925, 5.691, 10.405], [9.402, 7.926, 12.945], [1.228, 3.154, 5.461], [1.139, 4.941, 11.815], [7.602, 1.926, 7.096], [0.953, 1.858, 6.422], [9.709, 7.685, 10.43], [5.069, 4.354, 5.905], [8.908, 5.514, 9.753], [5.934, 0.206, 10.387], [7.435, 3.596, 12.238], [2.431, 1.623, 7.032], [10.278, 2.245, 7.476], [7.784, 2.105, 12.804], [9.472, 1.064, 10.529], [3.51, 1.493, 8.224], [5.62, 2.829, 5.585], [5.017, 1.381, 7.69], [8.518, 7.566, 11.58], [6.839, 4.896, 11.523], [8.871, 6.285, 5.926], [3.969, 5.83, 11.216], [7.926, 2.133, 14.405], [7.275, 6.494, 6.267], [7.789, 6.156, 11.938], [0.358, 7.393, 13.46], [2.263, 4.556, 7.522], [8.531, 4.134, 7.852], [8.622, 10.304, 9.984], [10.399, 9.663, 6.789], [6.222, 5.468, 5.512], [3.064, 0.186, 9.033], [0.658, 7.559, 15.066], [7.186, 9.444, 6.848], [1.086, 7.452, 17.743], [3.375, 10.435, 23.671], [5.346, 9.293, 17.701], [8.594, 8.356, 19.536], [8.611, 2.789, 21.67], [6.871, 7.995, 23.626], [6.877, 10.438, 23.674], [5.122, 4.036, 23.254], [5.141, 2.773, 19.537], [6.874, 1.378, 22.149], [8.619, 1.686, 18.103], [6.902, 1.617, 19.951], [3.372, 2.742, 23.621], [-0.252, 0.412, 18.22], [3.377, 6.623, 22.148], [8.624, 0.259, 21.86], [6.595, 1.086, 12.456], [3.371, 5.186, 23.679], [-0.205, 9.462, 19.796], [1.617, 2.782, 21.668], [-0.123, 5.182, 23.684], [8.619, 8.036, 21.668], [5.126, 0.26, 21.856], [5.935, 3.803, 17.747], [1.429, 4.637, 17.655], [6.895, 6.873, 20.04], [1.684, 3.001, 19.621], [8.593, 6.873, 18.126], [-0.003, 4.236, 19.852], [5.126, 9.288, 23.246], [5.12, 2.786, 21.666], [3.44, 5.68, 18.017], [6.872, 5.187, 23.683], [8.684, 3.002, 19.58], [3.485, 2.577, 14.078], [-0.133, 2.74, 23.624], [8.621, 4.037, 23.258], [5.246, 8.186, 19.425], [5.126, 5.507, 21.864], [3.28, 1.751, 20.064], [6.874, 6.626, 22.154], [3.117, 6.803, 19.692], [6.837, 9.403, 19.741], [1.628, 9.284, 23.246], [-0.122, 6.62, 22.151], [6.924, 0.364, 18.125], [6.916, 4.162, 19.964], [1.633, 8.031, 21.662], [6.866, 2.744, 23.626], [3.381, 7.993, 23.619], [8.625, 5.51, 21.871], [1.602, 8.512, 19.586], [3.374, 1.374, 22.146], [-0.219, 5.713, 18.475], [-0.069, 6.942, 20.029], [0.021, 0.254, 16.133], [-0.06, 1.663, 19.993], [-0.118, 7.991, 23.618], [5.009, 1.297, 18.214], [1.626, 5.504, 21.861], [8.625, 9.289, 23.251], [3.492, 4.08, 19.21], [2.7, 9.077, 16.311], [-0.125, 10.431, 23.677], [7.028, 5.491, 18.524], [3.6, 10.336, 17.715], [8.746, 4.42, 18.057], [1.622, 0.256, 21.858], [-0.127, 1.372, 22.151], [1.623, 4.036, 23.254], [1.668, 10.228, 18.408], [5.127, 8.035, 21.662], [0.48, 5.771, 13.102], [8.627, 9.656, 17.945], [2.618, 4.788, 14.61], [2.521, 1.62, 12.036], [3.377, 1.853, 15.11], [3.554, 9.29, 19.567], [6.865, 0.931, 16.183], [5.356, 3.666, 16.5], [0.617, 0.683, 10.356], [6.95, 1.998, 15.396], [1.22, 0.73, 13.975], [6.005, 3.05, 15.475], [1.145, 3.433, 15.609], [1.167, 3.405, 16.931], [4.646, 1.935, 11.391], [5.669, 1.098, 11.422], [1.039, 2.326, 17.765], [5.259, 6.505, 18.071], [0.62, 0.527, 15.055], [4.147, 4.299, 16.361]]}, "run_times": ["melt and quench of 2 cells with the learned potential PET-MAD, 64 runs (164 atoms): 2,804 to 8,060 s each on 4 vCPUs (AMD EPYC, Intel Xeon).", "r²SCAN relaxation, 128 runs (164 atoms): 140 to 1,223 s each on 16 vCPUs (AMD EPYC, Intel Xeon).", "HSE06 single point, 4 runs (164 atoms): 433 to 554 s each on 16 vCPUs (AMD EPYC)."]}